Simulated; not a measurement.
{"formula": "SrGeO3", "space_group": "P-1", "property": "point defect", "of": {"defect": "interstitial H"}, "method": {"name": "r²SCAN supercell at one k-point, searched from several starting structures in PBEsol, corrected for its size, and set against HSE06's band edges", "program": "VASP 6.6.1, with our DFT code for the band edges and the permittivity, and pydefect 0.10.1 for the correction", "known_error": "Hydrogen's levels were 0.07 eV from measured ones on average in eight semiconductors, though in wide gaps it came out deep where a shallow state is also seen; formation energies were 0.5 eV off for Schottky and Frenkel pairs, nearly all in halides, and a like calculation of neutral oxygen vacancies was 0.8 eV off."}, "notes": ["Charges from +1 to −1 were calculated, in a supercell of 120 atoms whose images lie 11.7 Å apart. There, at one mean-value k-point, away from Γ, VASP relaxed ten defect structures with PBEsol, and then, with r²SCAN, the best at each charge that the defect held. A relaxation stops, often at its first step in the second functional, once it is predicted to gain under 4 meV more in the first or 8 meV in the second, and that gain is counted. One that runs out of steps may have up to 50 meV left. The size correction (after Kumagai and Oba) uses a static permittivity of 8.2 to 10.4 by axis.", "Only its likeliest places were calculated, so a lower one may have been missed. Only the nearest neighbours are listed, so longer bonds may be left out. HSE06 often makes so wide a gap too narrow, by a few tenths of an eV or, in the widest, by over 2 eV, so levels may lie further from one edge or both than is given, and one just inside the true gap may be missed. The edges' error also passes into the formation energies of charged states, and of those with a shallow or localised carrier.", "The remaining notes are on the crystal's structure and ground state.", "The gap in r²SCAN is typically 20 to 30% too narrow, by our tests."], "caution": "Some of these results are doubtful; see the notes after them.", "structure": {"cell": {"a": 8.664, "b": 9.956, "c": 11.178, "alpha": 73.93, "beta": 89.95, "gamma": 77.87}, "sites": [["Sr", "2i", 0.0681, 0.1484, 0.1562], ["Sr", "2i", 0.1011, 0.1488, 0.5155], ["Sr", "2i", 0.2483, 0.4979, 0.0105], ["Sr", "2i", 0.2486, 0.5023, 0.5087], ["Sr", "2i", 0.4153, 0.8501, 0.3371], ["Sr", "2i", 0.4237, 0.8425, 0.9858], ["Ge", "2i", 0.0032, 0.4952, 0.7507], ["Ge", "2i", 0.1056, 0.7909, 0.2165], ["Ge", "2i", 0.2406, 0.2034, 0.861], ["Ge", "2i", 0.2546, 0.7949, 0.7108], ["Ge", "2i", 0.4, 0.2037, 0.359], ["Ge", "2i", 0.4972, 0.5068, 0.7487], ["O", "2i", 0.0037, 0.5866, 0.86], ["O", "2i", 0.0426, 0.4141, 0.4035], ["O", "2i", 0.0774, 0.8963, 0.635], ["O", "2i", 0.0903, 0.1094, 0.8434], ["O", "2i", 0.1234, 0.6265, 0.178], ["O", "2i", 0.1308, 0.7631, 0.3757], ["O", "2i", 0.1849, 0.3684, 0.7403], ["O", "2i", 0.2308, 0.8965, 0.1409], ["O", "2i", 0.2436, 0.76, 0.8708], ["O", "2i", 0.2507, 0.2393, 0.0035], ["O", "2i", 0.2732, 0.1024, 0.3294], ["O", "2i", 0.3148, 0.6288, 0.6745], ["O", "2i", 0.3675, 0.2398, 0.5009], ["O", "2i", 0.3836, 0.3672, 0.2382], ["O", "2i", 0.4015, 0.8937, 0.6467], ["O", "2i", 0.42, 0.0971, 0.8444], ["O", "2i", 0.4539, 0.5865, 0.3588], ["O", "2i", 0.4949, 0.4154, 0.903]], "relaxed_in": "r²SCAN", "starting_structure": "a measured one from the Crystallography Open Database"}, "values": {"host_band_gap_eV": 5.25, "stable_charges": [1, -1], "further_charges_may_be_stable": true, "transition_levels": [{"charges": "+1/-1", "above_valence_band_eV": 3.98, "below_conduction_band_eV": 1.27}], "formation_energy_with_fermi_level_at_valence_band_top_eV": {"+1": -2.32, "-1": 5.64}, "formation_energy_with_fermi_level_in_mid_gap_eV": 0.3, "growth_for_these_energies": {"favours_the_defect": "most", "chemical_potentials_from_elements_at_0_K_eV": {"H": -0.71}, "in_equilibrium_with": ["H₂ gas at 1000 K and 1 bar"]}}, "ground_state": {"method": "r²SCAN", "program": "our DFT code", "energy_above_hull_meV_per_atom": 0, "magnetic_order": "none"}, "notes_on_the_results": {"notes": ["Aligned by the mean electrostatic potential, HSE06's valence-band top lies 0.80 eV below r²SCAN's, and its conduction-band bottom 0.31 eV above r²SCAN's, whose gap is 4.14 eV with the supercell's settings. Unless it is said below, a deep level stays put while those edges move, so its depth changes by that edge's shift.", "The level (+1/−1) takes more than one electron at once, but there the charge 0 lies 0.10 eV higher with its electron self-trapped (and its self-interaction taken out), so near that a negative U isn't shown.", "At a charge of +1, it has 1 O at 1.09 Å. At a charge of −1, it has 1 Ge at 1.59 Å and 1 Sr at 2.40 Å, and one O atom has moved 1.1 Å away from it.", "The following capture's numbers are only for information, and aren't settled, since one of its two states is never stable. At a charge of 0 the defect can capture a hole from the valence-band top, which frees 4.08 eV. The atoms then move, by 5.4 amu^½ Å in mass-weighted distance, and give 2.21 eV to phonons, so the emission peaks at 1.87 eV. Of that relaxation, 0.34 eV is the correction for the cell's size, mostly for the ions' polarisation beyond it. The motion and its forces are only those within the cell. By the forces that set off that motion, the phonons' mean energy is 57 meV, and so the Huang–Rhys factor is 39. That makes the band 0.84 eV wide at half its height in the cold, and 0.93 eV at 300 K. The two states' parabolas cross 0.39 eV up, which is the classical barrier to capture without light. Any error in HSE06's gap passes into these energies. This capture is at the level (+1/0), 4.08 eV above the valence-band top and 1.17 eV below the conduction-band bottom. That isn't among the levels above, since the state at a charge of 0 misses being stable by 0.10 eV where it comes nearest. In that state the electron traps itself. 37% of its orbital is on one Ge, with 46% in all on three O nearby. The Ge's 4 bonds to O, of 1.73 to 1.82 Å, lengthen by between 0.03 and 0.21 Å. The Ge moves 0.31 Å relative to those neighbours. Another bond of 1.09 Å, between one H and one O, lengthens by 0.52 Å.", "With the Fermi level at the valence-band top, the formation energy is 1.76 eV at a charge of 0. By these runs that charge is never stable.", "H₂ is taken as no richer than at 1000 K and 1 bar, and all else is at 0 K. Steam and hydrogen's other gaseous compounds are counted only as solids at 0 K, so in a crystal that hydrogen reduces easily the true formation energy is higher. With the Fermi level less than 2.32 eV above the valence-band top its energy is below zero, so it would form until it had pushed the Fermi level back."]}, "run_times": {"this_property": ["Our DFT code, r²SCAN single point (60 atoms, 12 k-points): 23 s on 4 vCPUs (Intel Xeon 6975P-C).", "Our DFT code, HSE06 single point with band energies (60 atoms, 8 k-points, bands at 1 k-point): 7.6 min on 32 vCPUs (Intel Xeon).", "Our DFT code, r²SCAN single point with band energies (60 atoms, 24 k-points, bands at 4 k-points): 90 s on 4 vCPUs (Intel Xeon 6975P-C).", "Our DFT code, r²SCAN DFPT Γ-point phonons, permittivity and Born charges with their ground state (60 atoms, 12 k-points, further k-points of its own for the field's response): 6.8 min on 16 vCPUs (AMD EPYC).", "pydefect, finite-size charge corrections, 14 runs: 2 to 4 s each on 4 vCPUs, summing to 36 s.", "Its runs, timed or not, include those on the perfect crystal, and any on an element, but not those behind its hull of competing phases."]}}